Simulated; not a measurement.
{"property": "formation energy and charge levels of a defect in a 2D semiconductor or insulator", "host": "monolayer MoSe₂ (2H)", "formula": "MoSe2", "defect": "the atoms of NH₃ on a site of Se", "symbol": "NH₃_Se", "series": ["Groups on a site of Se, in monolayer MoSe₂, with what is put in changing", "Monolayers with NH₃ on the site of an anion, with the host changing"], "method": "Plane-wave PAW DFT in our DFT code, on a free-standing monolayer that repeats only in its plane, with no symmetry and no vibrations. r²SCAN+rVV10 made 95 rough relaxations in a cell of 48 sites at one k-point, from different sites, remade bonds, random moves and net spins, and from the lowest neutral shapes among 120 relaxations in a learned potential. The search had no starts from the learned potential PET-MAD. In 3,051 other cases its starts gave a neutral form over 0.1 eV (4% of a typical gap) below the other first starts' in 1.0%, and such a form of another defect in 2.4%. That test covered only neutral states. r²SCAN+rVV10 relaxed the lowest few at each charge in the main cell of 108 sites at Γ, and HSE06, which has no dispersion here, relaxed the lowest few of those, and each charge's shape at the next. r²SCAN+rVV10 also tried HSE06's lowest. rev-vdW-DF2 relaxed only r²SCAN+rVV10's lowest, or failing that HSE06's. Each of these three functionals has its own lattice, which is held. Forces were brought under 0.025 eV/Å. The charges from −2 to +2 were tried. The screened hybrid is a single point on HSE06's structure. It is r²SCAN with a share of exact exchange that follows the sheet's calculated screening, from 6% at short range to 100% at long range. Spin–orbit coupling is only in the values that name it, which are single points with any moment along the normal. Each listed charge's lowest state in the main cell was tested by our DFT code's search for lower electronic states. A charged cell is corrected to a lone defect by our own form of the dielectric-slab correction (after Komsa and others, Phys. Rev. X 4, 031044), with r²SCAN+rVV10's static polarisabilities and the far atoms' potentials. The large cell has 243 sites.", "lab_check_and_known_error": "This kind missed its lab check for levels, sites and ionisation energies, and passed it for the type of doping. The levels were measured by tunnelling in Mo and W dichalcogenides on substrates, while these sheets are free, and are themselves uncertain by 0.1 to 0.35 eV. With spin–orbit shifts added, HSE06's one-electron levels missed 21 measured depths by 0.30 eV on average (14% of the gap, against a mark of 10%), mostly by being shallower, and ordered 87% of clearly different pairs rightly. Its charge transition levels missed 12 by 0.29 eV (15%), the screened hybrid's by 0.27 (14%), and both ordered only 55% rightly. HSE06 had the measured type of doping in 24 of 26 cases, and the site, shape or spin in 10 of 14, some of them measured on thicker crystals, and two hosts' ionisation energies missed by 3% on average. Before doubtful measurements were set aside those were 25 of 29, 10 of 15 and, for three hosts, 6%. No formation energy was checked against a measurement. In r²SCAN+rVV10, and mostly in Mo and W dichalcogenides, a cell about twice as large moved formation energies and levels by 0.02 eV on average (under 1% of the mean energy or gap), though a shallow carrier's can move by 0.2. In that functional VASP repeated 49 formation energies to 0.02 eV on average (0.7% of their mean size), and 99 levels to under 0.01 eV (0.3% of the gap). In 59 cases from across this kind, a search with three times the starts found an HSE06 state that was over 0.1 eV lower (4% of a typical gap) at 10 of 195 charges, by up to 0.85 eV, though at none in a Mo or W dichalcogenide.", "definitions": "A defect counts as named while its guests stay near their sites and no other atom leaves its own by most of a bond. Other defects of the same atoms, such as swaps, weren't searched in full. Charge transition levels are thermodynamic, between the lowest shapes and spins found at each charge, and include the weakly screened energy of charging a sheet in vacuum. Of the band gaps, only the screened hybrid's and G₀W₀'s have that energy too, so a level just beyond another method's edge (a negative depth) can be inside a free sheet's gap. The screened hybrid's depths can be a few tenths of an eV too large, as its gap is mostly wider than G₀W₀'s and lacks spin–orbit coupling. A substrate or a dielectric would narrow the gap, and make donors and acceptors shallower. A carrier spreads over the cell if its mean weight on the outer half of the atoms is over 60% of that on all. A charge that is only such a carrier isn't counted, and a method that doesn't hold a charge has no value for its levels. A defect that is positive at mid-gap acts as a donor, and one that is negative as an acceptor, while a neutral one may still be a deep trap. There two charges are given where a level lies within 0.1 eV, and a neutral defect's spread carrier counts as given up. The screening length is 2π times the in-plane polarisability. One-electron levels are Kohn–Sham eigenvalues above that method's valence band, aligned by the far atoms with no charge correction. They're among the ten bands on either side of the last filled one, less those that spread over the cell. Without spin or spin–orbit coupling each holds two electrons. HSE06's solid reservoirs have r²SCAN+rVV10's cells, which are scaled to its own minimum unless they hold layers, chains or molecules. In a limit that is rich in one of the host's elements, the monolayer sets the other's, and no further compound is considered. A method in which the monolayer is unstable against its elements has no such limits. Heights count from the bent sheet, and nearest atoms are in Å from the defect's middle, with z along the normal. Moments are Hirshfeld's. A small v is a vacancy.", "notes": ["In HSE06 and r²SCAN+rVV10 neutral NH₃_Se is metastable, since the same atoms are lower as another defect, which is described at the end. No barrier between them was calculated, and no other neutral value is of that form.", "NH₃_Se(0) has opposed moments in HSE06, which favours them, so it may be a broken-symmetry stand-in for the true spin state. Its largest moment is 0.8 μB there, and 0.6 in r²SCAN+rVV10.", "In r²SCAN+rVV10 the level to the charge -2 lies well inside the conduction band, and isn't listed."], "host_values": {"lattice_constants_Å": {"HSE06": [3.281], "r²SCAN+rVV10": [3.304], "rev-vdW-DF2": [3.304]}, "bonds_in_HSE06_Å": {"Mo–Se": [2.51]}, "band_gap_eV": {"HSE06": 1.98, "screened hybrid": 2.44, "r²SCAN+rVV10": 1.57, "rev-vdW-DF2": 1.49, "r²SCAN+rVV10 with spin–orbit coupling": 1.46, "G₀W₀ from r²SCAN, on HSE06's structure": 2.18}, "valence_band_from_the_vacuum_eV": {"HSE06": -5.72, "screened hybrid": -5.99, "r²SCAN+rVV10": -5.58, "rev-vdW-DF2": -5.53, "r²SCAN+rVV10 with spin–orbit coupling": -5.48}, "static_screening_length_in_r²SCAN+rVV10_Å": 49.5, "carriers_trapped_by_the_perfect_sheet": {"about": "In the same cells and methods, the sheet with no defect was searched for a pair of holes or of electrons that traps itself, from joined atoms and broken bonds, and in HSE06 for a single carrier, from a few distortions. A positive depth means that they are lower trapped than in the band, and a negative one that the state is metastable. No barrier to trapping was calculated, and none of this was checked against a measurement.", "states": [{"carriers": "an electron", "structure_in_HSE06": "No bond is made or broken. The largest moment is 0.53 μB, on Mo.", "transition": "(0/-1)", "below_the_conduction_band_eV": {"HSE06": -0.29, "screened hybrid": -0.07}}]}, "formation_energy_eV_per_formula_unit": {"HSE06": -2.31, "r²SCAN+rVV10": -2.05, "rev-vdW-DF2": -1.85}}, "formation_energy_when_neutral_eV": {"caution": "Some of these results are doubtful; see the notes after them.", "from N₂ gas, H₂ gas and solid Se (P3_121)": {"HSE06": 1.8, "r²SCAN+rVV10": 1.63, "rev-vdW-DF2": 1.69, "r²SCAN+rVV10 in the large cell": 1.63}, "on the two limits": "They are lower bounds, since a guest's own compounds with the host's elements may form first, which can raise them by several eV.", "Mo-rich, with N from N₂ gas and H from H₂ gas": {"HSE06": 0.65, "r²SCAN+rVV10": 0.61, "rev-vdW-DF2": 0.77}, "Se-rich, with N from N₂ gas and H from H₂ gas": {"HSE06": 1.8, "r²SCAN+rVV10": 1.63, "rev-vdW-DF2": 1.69}, "notes_on_the_results": {"caution": ["At the charge 0 the same atoms were 1.6 eV lower as another defect, in HSE06, which isn't counted."]}}, "charge_with_the_Fermi_level_at_mid_gap": {"HSE06": "0", "screened hybrid": "0", "r²SCAN+rVV10": "0", "rev-vdW-DF2": "0"}, "charges_stable_within_the_gap": {"HSE06": [1, 0, -1], "screened hybrid": [1, 0, -1]}, "charge_transition_levels": [{"transition": "(+2/+1)", "from_the_vacuum_eV": {"HSE06": -6.17, "screened hybrid": -6.14, "r²SCAN+rVV10": -6.16, "rev-vdW-DF2": -6.08, "r²SCAN+rVV10 with spin–orbit coupling": -6.15, "r²SCAN+rVV10 in the large cell": -6.17}, "above_the_valence_band_eV": {"HSE06": -0.45, "screened hybrid": -0.15, "r²SCAN+rVV10": -0.58, "rev-vdW-DF2": -0.55, "r²SCAN+rVV10 with spin–orbit coupling": -0.67, "r²SCAN+rVV10 in the large cell": -0.59}, "below_the_conduction_band_eV": {"HSE06": 2.42, "screened hybrid": 2.59, "r²SCAN+rVV10": 2.15, "rev-vdW-DF2": 2.04, "r²SCAN+rVV10 with spin–orbit coupling": 2.13, "r²SCAN+rVV10 in the large cell": 2.16}}, {"transition": "(+1/0)", "caution": "Some of these results are doubtful; see the notes after them.", "from_the_vacuum_eV": {"HSE06": -5.14, "screened hybrid": -5.08, "r²SCAN+rVV10": -5.07, "rev-vdW-DF2": -5.17, "r²SCAN+rVV10 with spin–orbit coupling": -5.07, "r²SCAN+rVV10 in the large cell": -5.07}, "above_the_valence_band_eV": {"HSE06": 0.58, "screened hybrid": 0.9, "r²SCAN+rVV10": 0.51, "rev-vdW-DF2": 0.36, "r²SCAN+rVV10 with spin–orbit coupling": 0.41, "r²SCAN+rVV10 in the large cell": 0.51}, "below_the_conduction_band_eV": {"HSE06": 1.39, "screened hybrid": 1.53, "r²SCAN+rVV10": 1.06, "rev-vdW-DF2": 1.13, "r²SCAN+rVV10 with spin–orbit coupling": 1.05, "r²SCAN+rVV10 in the large cell": 1.06}, "notes_on_the_results": {"caution": ["In HSE06 at the charge +1 the group has parted, so this level includes breaking its bond. At the charge 0 the same atoms were 1.6 eV lower as another defect, in HSE06, which isn't counted."]}}, {"transition": "(0/-1)", "caution": "Some of these results are doubtful; see the notes after them.", "from_the_vacuum_eV": {"HSE06": -4.07, "screened hybrid": -4.12, "r²SCAN+rVV10": -4.16, "rev-vdW-DF2": -4.12, "r²SCAN+rVV10 with spin–orbit coupling": -4.15, "r²SCAN+rVV10 in the large cell": -4.16}, "above_the_valence_band_eV": {"HSE06": 1.65, "screened hybrid": 1.87, "r²SCAN+rVV10": 1.42, "rev-vdW-DF2": 1.41, "r²SCAN+rVV10 with spin–orbit coupling": 1.33, "r²SCAN+rVV10 in the large cell": 1.42}, "below_the_conduction_band_eV": {"HSE06": 0.33, "screened hybrid": 0.57, "r²SCAN+rVV10": 0.15, "rev-vdW-DF2": 0.08, "r²SCAN+rVV10 with spin–orbit coupling": 0.13, "r²SCAN+rVV10 in the large cell": 0.15}, "notes_on_the_results": {"caution": ["At the charge 0 the same atoms were 1.6 eV lower as another defect, in HSE06, which isn't counted."]}}], "agreement_of_the_methods": "HSE06, r²SCAN+rVV10 and rev-vdW-DF2 agree on the sign of the formation energy from the elements, and span 0.17 eV, or 9% of the largest. HSE06, screened hybrid, r²SCAN+rVV10 and rev-vdW-DF2 agree on its charge at mid-gap. From the vacuum, the 4 functionals' (+2/+1) levels span 0.09 eV, or 5% of HSE06's gap. From the vacuum, the 4 functionals' (+1/0) levels span 0.10 eV, or 5% of HSE06's gap. From the vacuum, the 4 functionals' (0/-1) levels span 0.09 eV, or 5% of HSE06's gap.", "states": [{"charge": 2, "method": "HSE06", "net_spin_μB": 0, "structure": "One N lies 0.38 Å inwards and 0.14 Å sideways from a site of Se, with 2 H at 1.02 and 1.05 Å and 3 Mo at 2.19 (×2) and 2.40 Å. One H lies 0.48 Å outwards and 0.69 Å sideways from a site of Se, with 1 N at 1.02 Å. One H lies 0.10 Å from the sheet's middle plane, in a hollow, with 3 Mo at 1.87 and 1.90 (×2) Å. One H lies 0.09 Å outwards and 0.80 Å sideways from a site of Se, with 1 N at 1.05 Å and 1 Mo at 2.08 Å.", "Bader_charges_e": ["N -1.28", "H +0.43", "H -0.34", "H +0.35"], "one_electron_levels_in_the_gap_eV": {"HSE06": ["1.51: empty, 67% on Mo, 24% on Se, 6% on H", "1.76: empty, 74% on Mo, 20% on Se, 5% on H", "1.96 (×2): empty, 60% on Mo, 34% on Se"], "r²SCAN+rVV10 with spin–orbit coupling": ["0.93 (×2): empty", "1.19 (×2): empty", "1.25 (×2): empty", "1.40 (×2): empty"]}, "charge_correction_eV": 2.89, "nearest_atoms": ["N -0.30 0.17 1.24", "H 0.18 -0.11 2.10", "H 1.23 -0.71 -0.12", "H -1.11 0.64 1.72", "Mo 2.86 -1.65 -0.02", "Mo -0.43 -1.61 -0.03", "Mo 1.17 1.18 -0.03", "Mo -2.04 1.18 -0.06", "Se 1.20 -2.64 -1.68", "Se 2.89 0.28 -1.68", "Se -0.45 0.26 -1.75", "Se 1.20 -2.61 1.65", "Se 2.86 0.26 1.65", "Se -2.06 3.06 1.62", "Se -3.68 0.25 1.62", "Se -2.04 -2.56 1.64", "Se 1.20 3.05 1.64", "Mo 4.51 1.20 0.00", "Mo 1.21 -4.50 0.00", "Mo -0.42 4.00 -0.02", "Mo -3.68 -1.63 -0.02"], "next_states_found": [{"higher_by_eV": {"HSE06": 0.02}, "net_spin_μB": 0, "structure": "One N lies 0.37 Å inwards and 0.21 Å sideways from a site of Se, with 2 H at 1.02 and 1.04 Å and 3 Mo at 2.17 (×2) and 2.47 Å. One H lies 0.10 Å outwards and 0.73 Å sideways from a site of Se, with 1 N at 1.04 Å and 1 Mo at 2.14 Å. One H lies in the sheet's middle plane, in a hollow, with 3 Mo at 1.88 (×2) and 1.90 Å. One H lies 0.47 Å outwards and 0.77 Å sideways from a site of Se, with 1 N at 1.02 Å."}]}, {"charge": 1, "method": "HSE06", "net_spin_μB": 1, "structure": "One N lies 0.23 Å inwards and 0.40 Å sideways from a site of Se, with 2 H at 1.02 Å and 2 Mo at 2.17 Å. From it, that site's other neighbours are 1 Mo at 2.89 Å. One H lies 0.13 Å outwards and 0.56 Å sideways from a site of Se, with 1 N at 1.02 Å. One H lies 0.09 Å from the sheet's middle plane, in a hollow, with 3 Mo at 1.87 and 1.94 (×2) Å. One H lies 0.60 Å outwards and 0.96 Å sideways from a site of Se, with 1 N at 1.02 Å.", "largest_moments_μB": ["Mo 0.86"], "Bader_charges_e": ["N -1.22", "H +0.37", "H -0.35", "H +0.39"], "one_electron_levels_in_the_gap_eV": {"HSE06": ["1.64: down, empty, 61% on Mo, 27% on Se, 11% on H"], "r²SCAN+rVV10 with spin–orbit coupling": ["0.03: filled", "1.07: empty", "1.33: empty"]}, "charge_correction_eV": 0.74, "nearest_atoms": ["N -0.40 0.43 1.40", "H -0.39 -0.53 1.75", "H 1.18 -0.89 0.07", "H -0.40 0.99 2.24", "Mo 1.20 0.98 0.03", "Mo -0.40 -1.99 -0.19", "Mo 2.87 -1.85 -0.01", "Mo -1.98 0.99 0.03", "Se 1.21 -2.86 1.60", "Se 2.88 0.04 1.69", "Se -0.42 0.03 -1.69", "Se -2.03 2.90 1.66", "Se 1.26 2.90 1.66", "Se 2.89 0.07 -1.64", "Se 1.32 -2.88 -1.76", "Se -1.99 -2.80 1.59", "Se -3.62 0.02 1.66", "Mo -0.38 3.82 0.00", "Mo 4.53 0.99 0.03", "Mo 1.26 -4.74 -0.06"], "next_states_found": [{"higher_by_eV": {"HSE06": 0.29}, "net_spin_μB": 1, "structure": "One N lies 0.23 Å inwards and 0.34 Å sideways from a site of Se, with 2 H at 1.02 Å and 2 Mo at 2.19 Å. From it, that site's other neighbours are 1 Mo at 2.85 Å. One H lies 0.60 Å outwards and 0.92 Å sideways from a site of Se, with 1 N at 1.02 Å. One H lies 0.13 Å from the sheet's middle plane, in a hollow, with 3 Mo at 1.87 and 1.89 (×2) Å. One H lies 0.13 Å outwards and 0.61 Å sideways from a site of Se, with 1 N at 1.02 Å."}, {"higher_by_eV": {"HSE06": 0.37}, "net_spin_μB": 1, "structure": "One N lies 0.51 Å outwards and 0.56 Å sideways from a site of Se, with 3 H at 1.02 Å and 1 Mo at 2.37 Å. From it, that site's other neighbours are 2 Mo at 3.20 Å. One H lies 0.66 Å outwards and 0.83 Å sideways from a site of Se, with 1 N at 1.02 Å. One H lies 0.65 Å outwards and 0.80 Å sideways from a site of Se, with 1 N at 1.02 Å. One H lies 1.28 Å outwards and 1.22 Å sideways from a site of Se, with 1 N at 1.02 Å."}]}, {"charge": 0, "method": "HSE06", "net_spin_μB": 0, "structure": "One N lies 0.51 Å outwards and 0.58 Å sideways from a site of Se, with 3 H at 1.02 Å and 1 Mo at 2.36 Å. From it, that site's other neighbours are 2 Mo at 3.24 Å. One H lies 0.61 Å outwards and 0.82 Å sideways from a site of Se, with 1 N at 1.02 Å. One H lies 0.61 Å outwards and 0.81 Å sideways from a site of Se, with 1 N at 1.02 Å. One H lies 1.30 Å outwards and 1.21 Å sideways from a site of Se, with 1 N at 1.02 Å.", "largest_moments_μB": ["Mo 0.79", "Mo -0.79"], "Bader_charges_e": ["N -1.14", "H +0.40", "H +0.40", "H +0.39"], "one_electron_levels_in_the_gap_eV": {"HSE06": ["0.12: up, filled, 62% on Mo, 31% on Se, 5% on H", "1.79: up, empty, 67% on Mo, 27% on Se", "0.11: down, filled, 62% on Mo, 31% on Se, 6% on H", "1.79: down, empty, 67% on Mo, 27% on Se"], "r²SCAN+rVV10 with spin–orbit coupling": ["0.19 (×2): filled", "1.24 (×2): empty"]}, "nearest_atoms": ["N 0.13 0.07 2.18", "H -0.80 0.48 2.27", "H 0.00 -0.93 2.26", "H 0.68 0.38 2.97", "Mo 1.23 0.71 0.19", "Se -2.03 2.58 1.62", "Se 1.22 -3.05 1.62", "Mo -0.41 -2.16 -0.11", "Mo -2.08 0.72 -0.11", "Se 2.98 -0.24 1.72", "Se 1.28 2.70 1.72", "Se -2.01 -3.02 1.62", "Se -3.62 -0.24 1.62", "Se -0.35 -0.20 -1.59", "Mo -0.37 3.57 0.04", "Mo 2.91 -2.10 0.04"], "next_states_found": [{"higher_by_eV": {"HSE06": 0.07}, "net_spin_μB": 2, "structure": "One N lies 0.42 Å outwards and 0.46 Å sideways from a site of Se, with 3 H at 1.02 Å and 1 Mo at 2.36 Å. From it, that site's other neighbours are 2 Mo at 3.15 Å. One H lies 0.95 Å outwards and 1.06 Å sideways from a site of Se, with 1 N at 1.02 Å. One H lies 0.30 Å outwards and 0.55 Å sideways from a site of Se, with 1 N at 1.02 Å. One H lies 1.00 Å outwards and 1.06 Å sideways from a site of Se, with 1 N at 1.02 Å."}, {"higher_by_eV": {"HSE06": 0.14}, "net_spin_μB": 0, "structure": "One N lies 0.58 Å outwards and 0.64 Å sideways from a site of Se, with 3 H at 1.02 Å and 1 Mo at 2.36 Å. From it, that site's other neighbours are 2 Mo at 3.26 Å. One H lies 1.36 Å outwards and 1.29 Å sideways from a site of Se, with 1 N at 1.02 Å. One H lies 0.69 Å outwards and 0.82 Å sideways from a site of Se, with 1 N at 1.02 Å. One H lies 0.68 Å outwards and 0.80 Å sideways from a site of Se, with 1 N at 1.02 Å."}]}, {"charge": -1, "method": "HSE06", "net_spin_μB": 1, "structure": "One N lies 0.63 Å outwards and 0.55 Å sideways from a site of Se, with 3 H at 1.02 Å and 1 Mo at 2.37 Å. From it, that site's other neighbours are 2 Mo at 3.29 Å. One H lies 1.39 Å outwards and 1.21 Å sideways from a site of Se, with 1 N at 1.02 Å. One H lies 0.73 Å outwards and 0.82 Å sideways from a site of Se, with 1 N at 1.02 Å. One H lies 0.72 Å outwards and 0.81 Å sideways from a site of Se, with 1 N at 1.02 Å.", "largest_moments_μB": ["Mo 0.69", "Mo 0.68", "Mo -0.16", "Mo -0.10", "Mo -0.06", "Mo -0.06", "Mo -0.06"], "Bader_charges_e": ["N -1.13", "H +0.38", "H +0.40", "H +0.40"], "one_electron_levels_in_the_gap_eV": {"HSE06": ["0.32: up, filled, 65% on Mo, 30% on Se", "0.63: up, filled, 69% on Mo, 27% on Se", "0.90: down, filled, 64% on Mo, 27% on Se, 6% on H"], "r²SCAN+rVV10 with spin–orbit coupling": ["0.33: filled", "0.70: filled", "0.75: filled"]}, "charge_correction_eV": 0.67, "nearest_atoms": ["N 0.12 0.07 2.28", "H 0.69 0.39 3.05", "H -0.81 0.48 2.37", "H 0.00 -0.94 2.36", "Mo 1.10 0.64 0.20", "Se -2.01 2.58 1.62", "Se 1.23 -3.03 1.62", "Mo -0.36 -2.12 -0.14", "Mo -2.02 0.74 -0.14", "Se 2.95 -0.23 1.70", "Se 1.27 2.67 1.70", "Se -1.98 -2.99 1.59", "Se -3.58 -0.22 1.59", "Se -0.35 -0.20 -1.68"], "next_states_found": [{"higher_by_eV": {"HSE06": 0.38}, "net_spin_μB": 3, "structure": "One N lies 0.52 Å outwards and 0.38 Å sideways from a site of Se, with 3 H at 1.02 Å and 1 Mo at 2.38 Å. From it, that site's other neighbours are 2 Mo at 3.20 Å. One H lies 1.08 Å outwards and 1.05 Å sideways from a site of Se, with 1 N at 1.02 Å. One H lies 1.04 Å outwards and 1.04 Å sideways from a site of Se, with 1 N at 1.02 Å. One H lies 0.49 Å outwards and 0.63 Å sideways from a site of Se, with 1 N at 1.02 Å."}]}], "lowest_neutral_shapes_of_the_search": [{"method": "r²SCAN+rVV10, roughly, in the small cell", "above_the_lowest_eV": 0.0, "net_spin_μB": 0, "structure": "One N lies 0.57 Å outwards and 0.62 Å sideways from a site of Se, with 3 H at 1.02 Å and 1 Mo at 2.37 Å. From it, that site's other neighbours are 2 Mo at 3.26 Å. One H lies 1.34 Å outwards and 1.28 Å sideways from a site of Se, with 1 N at 1.02 Å. One H lies 0.67 Å outwards and 0.81 Å sideways from a site of Se, with 1 N at 1.02 Å. One H lies 0.68 Å outwards and 0.82 Å sideways from a site of Se, with 1 N at 1.02 Å."}, {"method": "r²SCAN+rVV10, roughly, in the small cell", "above_the_lowest_eV": 0.03, "net_spin_μB": 0, "structure": "One N lies 0.08 Å inwards and 0.59 Å sideways from a site of Se, with 2 H at 1.02 Å and 2 Mo at 2.17 and 2.22 Å. From it, that site's other neighbours are 1 Mo at 3.19 Å. One H lies 0.29 Å outwards and 0.39 Å sideways from a site of Se, with 1 N at 1.01 Å. One H lies 1.04 Å inwards and 1.24 Å sideways from a site of Se, with 2 Mo at 1.73 and 1.87 Å. One H lies 0.72 Å outwards and 1.20 Å sideways from a site of Se, with 1 N at 1.02 Å."}, {"method": "r²SCAN+rVV10, roughly, in the small cell", "above_the_lowest_eV": 0.03, "net_spin_μB": 2, "structure": "One N lies 0.41 Å outwards and 0.45 Å sideways from a site of Se, with 3 H at 1.02 Å and 1 Mo at 2.37 Å. From it, that site's other neighbours are 2 Mo at 3.16 Å. One H lies 0.88 Å outwards and 1.05 Å sideways from a site of Se, with 1 N at 1.02 Å. One H lies 0.31 Å outwards and 0.57 Å sideways from a site of Se, with 1 N at 1.02 Å. One H lies 1.06 Å outwards and 1.06 Å sideways from a site of Se, with 1 N at 1.02 Å."}], "the_same_neutral_atoms_as_another_defect": {"lower_by_eV": {"HSE06": 1.64, "r²SCAN+rVV10": 1.79}, "method": "HSE06", "net_spin_μB": 0, "structure": "One N lies 0.66 Å inwards from a site of Se, with 1 H at 1.01 Å and 3 Mo at 2.08 Å. One H lies 2.78 Å beyond the sheet's outer plane of atoms, in line with a site of Se along the normal, with 1 H at 0.75 Å. One H lies 2.76 Å beyond the sheet's outer plane of atoms, leaning from its nearest atom, with 1 H at 0.75 Å. One H lies 0.36 Å outwards from a site of Se, with 1 N at 1.01 Å. No covalent bond's length joins the H₂ to the sheet."}, "run_times": ["r²SCAN+rVV10 single point in our DFT code (48 atoms): 16 s on 4 vCPUs (AMD EPYC).", "r²SCAN+rVV10 rough relaxations of the search, up to eight in turn, in our DFT code, 23 runs (51 atoms): 89 to 2,030 s each on 4 vCPUs (AMD EPYC 9755).", "relaxations with a learned potential, and not DFT (51 atoms): 4 s on one shared H100.", "r²SCAN+rVV10 single point in our DFT code, 6 runs (108 to 111 atoms): 47 to 223 s each on 16 vCPUs (AMD EPYC, AMD EPYC 9755, Intel Xeon 6975P-C).", "r²SCAN+rVV10 relaxation in our DFT code, 17 runs (111 atoms): 124 to 869 s each on 16 vCPUs (AMD EPYC 9755, Intel Xeon 6975P-C, Intel Xeon Platinum 8488C).", "HSE06 single point in our DFT code (108 atoms): 20 s on one H200.", "HSE06 relaxation in our DFT code, 17 runs (111 atoms): 14 to 43 s each on one H100.", "r²SCAN+rVV10 search for a lower electronic state in our DFT code, 7 runs (111 atoms): 522 to 2,263 s each on 16 vCPUs (AMD EPYC 9755, Intel Xeon 6975P-C).", "HSE06 search for a lower electronic state in our DFT code, 7 runs (111 atoms): 57 to 88 s each on one H100.", "screened hybrid single point in our DFT code (108 atoms): 43 s on one H200.", "screened hybrid single point with a search for a lower electronic state in our DFT code, 4 runs (111 atoms): 58 to 166 s each on one H100.", "rev-vdW-DF2 single point in our DFT code (108 atoms): 37 s on 16 vCPUs (AMD EPYC).", "rev-vdW-DF2 relaxation with a search for a lower electronic state in our DFT code, 4 runs (111 atoms): 154 to 731 s each on 16 vCPUs (AMD EPYC 9755).", "r²SCAN+rVV10 spin–orbit single point in our DFT code (108 atoms): 20 s on one H200.", "r²SCAN+rVV10 spin–orbit single point with a search for a lower electronic state in our DFT code, 4 runs (111 atoms): 27 to 60 s each on one H100.", "r²SCAN+rVV10 single point in our DFT code (243 atoms): 16 s on one H100.", "r²SCAN+rVV10 relaxation in our DFT code, 4 runs (246 atoms): 24 to 89 s each on one H100."]}